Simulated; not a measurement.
{"formula": "TiMoC2", "space_group": "R3m", "property": "shifts of the vibrations at Γ with pressure", "method": {"name": "harmonic modes at Γ, from force constants by perturbation theory in r²SCAN, in cells with 2% less and more volume, with the shape and atoms relaxed", "program": "The DFT code, with our own scripts for the modes and their slopes", "known_error": "In our only test on a metal, Sb, the slope was nearly twice the measured one, while in 14 insulators without moments, half of 62 measured slopes, all under 10 cm⁻¹ per GPa, were met within 0.4."}, "notes": ["A Grüneisen parameter is −d ln ν/d ln V, and a slope is that times the frequency over the bulk modulus, both at zero pressure and 0 K.", "In our tests on 20 non-magnetic metals in r²SCAN, 1.5 times the k-points along each axis changed the highest line's Grüneisen parameter by 3% or less in 18, and by 10 and 14% in the other two.", "In our tests, two codes' Grüneisen parameters differed by up to 0.15 for lines above 170 cm⁻¹, and mostly by up to 0.4 for those from 90 to 150, and none under 90 was compared.", "The k-points can move a metal's low modes far: in our tests a denser mesh raised one by half in one metal, and made a large imaginary one real in another."], "caution": "Some of these results are doubtful; see the notes after them.", "structure": {"cell": {"a": 3.005, "c": 15.748}, "sites": [["Ti", "3a", 0, 0, 0], ["Mo", "3a", 0, 0, 0.1758], ["C", "3a", 0, 0, 0.4226], ["C", "3a", 0, 0, 0.5902]], "relaxed_in": "r²SCAN", "starting_structure": "a calculated one from the Alexandria database"}, "values": {"highest_mode_slope_cm-1_per_GPa": 3.1, "highest_mode_gruneisen_parameter": 1.29, "least_gruneisen_parameter_of_modes_from_50_cm-1": 1.29, "modes": [{"frequency_cm-1": 220, "symmetry": "E", "allowed_in": "Raman and infrared", "gruneisen_parameter": 2.08, "slope_cm-1_per_GPa": 1.5, "kinetic_energy_and_motion": "Ti 66%, Mo 33%"}, {"frequency_cm-1": 405, "symmetry": "A1", "allowed_in": "Raman and infrared", "gruneisen_parameter": 1.47, "slope_cm-1_per_GPa": 1.9, "kinetic_energy_and_motion": "Ti 64%, Mo 35%"}, {"frequency_cm-1": 517, "symmetry": "E", "allowed_in": "Raman and infrared", "gruneisen_parameter": 1.6, "slope_cm-1_per_GPa": 2.7, "kinetic_energy_and_motion": "C 95%; stretches Mo–C and Ti–C"}, {"frequency_cm-1": 603, "symmetry": "A1", "allowed_in": "Raman and infrared", "gruneisen_parameter": 1.87, "slope_cm-1_per_GPa": 3.7, "kinetic_energy_and_motion": "C 86%; stretches Mo–C and Ti–C"}, {"frequency_cm-1": 687, "symmetry": "E", "allowed_in": "Raman and infrared", "gruneisen_parameter": 1.43, "slope_cm-1_per_GPa": 3.2, "kinetic_energy_and_motion": "C 90%; stretches Mo–C and Ti–C"}, {"frequency_cm-1": 739, "symmetry": "A1", "allowed_in": "Raman and infrared", "gruneisen_parameter": 1.29, "slope_cm-1_per_GPa": 3.1, "kinetic_energy_and_motion": "C 100%; stretches Mo–C and Ti–C"}], "bulk_modulus_GPa": 308, "percent_change_of_axes_for_1_percent_of_volume": {"a": 0.36, "c": 0.28}}, "ground_state": {"method": "r²SCAN", "program": "dft", "energy_above_hull_meV_per_atom": 53, "magnetic_order": "none"}, "notes_on_the_results": {"notes": ["If it's really a metal, free electrons largely hide the infrared lines.", "A separate calculation of its harmonic spectrum, by frozen waves, found no imaginary mode at its own wavevectors.", "The remaining notes are on the crystal's structure and ground state.", "The crystal lies 53 meV per atom above another structure of this formula, one from our own calculations in space group P6_3/mmc."]}, "run_times": {"this_property": ["r²SCAN relaxation in a fixed cell, 5 runs (4 atoms, 5,324 k-points): from 6 s (2 steps) to 19 s (3 steps) on 16 vCPUs, summing to 63 s.", "r²SCAN DFPT Γ-point phonons with their ground state, 3 runs (4 atoms, 5,324 k-points): 12 to 18 min each on 16 vCPUs (Intel Xeon), summing to 46 min.", "Together these used 13 vCPU-hours."]}}